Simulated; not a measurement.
{"formula": "Mg6AlSn", "space_group": "P4/mmm", "property": "Mössbauer parameters", "of": {"nucleus": "119Sn"}, "method": {"name": "r²SCAN", "program": "dft", "known_error": "In our tests its isomer shifts missed 27 measured ones by 0.12 mm/s on average, and its splittings were typically a quarter off, and too large for tin(II)."}, "notes": ["The parameters are for atoms at rest. Velocities are for the γ ray of 23.87 keV. The splitting has the sign of eQVzz, for the excited level's tabulated quadrupole moment Q of −132 mb (Stone, IAEA, INDC(NDS)-0833, 2021).", "The isomer shift is against CaSnO₃ or SnO₂, from the density at the nucleus by a straight line that is fitted to the measured shifts of 27 sites. How well it ranks similar crystals hasn't been tested.", "Spin–orbit coupling is left out, which can move the gradients at and beside Sn. In our tests it moved some heavy elements' by next to nothing, and Bi's in Bi₂Se₃ by over half."], "caution": "The crystal's structure or ground state is in some doubt; see the notes after the results.", "structure": {"cell": {"a": 4.409, "c": 8.838}, "sites": [["Mg", "1a", 0, 0, 0], ["Mg", "1b", 0, 0, 0.5], ["Mg", "4i", 0, 0.5, 0.2417], ["Al", "1c", 0.5, 0.5, 0], ["Sn", "1d", 0.5, 0.5, 0.5]], "relaxed_in": "r²SCAN", "starting_structure": "a calculated one from the Alexandria database"}, "values": {"sites": {"Sn": {"isomer_shift_mm_per_s": 2.07, "quadrupole_splitting_mm_per_s": -0.26, "Vzz_1e21_V_per_m2": 3.13, "asymmetry": 0, "Vzz_axis": "along c"}}}, "ground_state": {"method": "r²SCAN", "program": "dft", "energy_above_hull_meV_per_atom": 37, "magnetic_order": "none"}, "notes_on_the_results": {"notes": ["At Sn, a coarser mesh of k-points changes the quadrupole splitting by 0.02 mm/s.", "By Löwdin's projections, Sn's valence shell holds 1.81 s and 4.18 p electrons, of which the p orbital along the axis of Vzz holds 1.37 electrons, and the two across it 1.40 each on average. These counts move charge from anions to cations, so they compare only between sites with like neighbours, and to about 0.03 electron. In our tests an imbalance of under 0.2 electron followed the gradient poorly. In a few test crystals an s electron was worth about +3.6 mm/s of shift, and a p electron −0.4.", "The remaining notes are on the crystal's structure and ground state.", "Learned potentials relaxed some other structures of this formula and put them higher, and DFT didn't calculate them, so one may still be lower."]}, "run_times": {"this_property": ["r²SCAN single point with electric field gradients (8 atoms, 2,366 k-points): 10 s on 16 vCPUs (AMD EPYC).", "r²SCAN single point with electric field gradients (8 atoms, 1,000 k-points): 17 s on 4 vCPUs (AMD EPYC).", "r²SCAN single point (8 atoms, 512 k-points): 14 s on 4 vCPUs (AMD EPYC).", "Together these used 4.7 vCPU-minutes."]}}